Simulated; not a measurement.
{"formula": "Li4Dy3ScSe8", "space_group": "R-3m", "property": "effective masses", "method": {"name": "r²SCAN without spin–orbit coupling or phonons, as the bare bands' conductivity masses, averaged over each edge's carriers at 300 K", "program": "Our DFT code and BoltzTraP2 26.3.1", "known_error": "We have no test with 4f electrons in the core, and in our tests against HSE06 with spin–orbit coupling, r²SCAN's mean masses were 8% off for the electrons of 12 semiconductors and 13% off for the holes of nine, which were mostly too light."}, "notes": ["A carrier's mass is the harmonic mean over directions.", "The distance to the next band is the least at one k-point, among the states within 0.1 eV of the edge.", "Real 4f levels, which are left out, can lie within the gap, and then take the place of a band edge.", "The calculated cell is nearly 4 copies of a smaller one. That folds the bands, so the next band can be the same one, brought from another wavevector.", "The remaining notes are on the crystal's structure and ground state.", "Dy is calculated as trivalent, with its 4f electrons held in the core, so their moment and levels are left out. Its PAW file is pslibrary's, regenerated with an added f projector that was set by agreement with VASP.", "The gap in r²SCAN is typically 20 to 30% too narrow, by our tests."], "values": {"electron_mass_mₑ": 0.63, "electron_masses_by_direction_mₑ": {"in the ab plane": 0.56, "along c": 0.86}, "electron_density_of_states_mass_mₑ": 0.68, "effective_density_of_conduction_states_at_300_K_per_cm3": 1.4e+19, "distance_to_the_next_conduction_band_eV": 0.04, "hole_mass_mₑ": 0.78, "hole_masses_by_direction_mₑ": {"in the ab plane": 1.6, "along c": 0.38}, "hole_density_of_states_mass_mₑ": 2.3, "effective_density_of_valence_states_at_300_K_per_cm3": 8.6e+19, "distance_to_the_next_valence_band_eV": 0.0}, "structure": {"cell": {"a": 8.016, "c": 19.398}, "sites": [["Li", "3a", 0, 0, 0], ["Li", "9e", 0.5, 0, 0], ["Dy", "9d", 0.5, 0, 0.5], ["Sc", "3b", 0, 0, 0.5], ["Se", "6c", 0, 0, 0.2511], ["Se", "18h", 0.1615, 0.8385, 0.5824]], "relaxed_in": "r²SCAN", "starting_structure": "a calculated one from the Alexandria database"}, "ground_state": {"method": "r²SCAN", "program": "our DFT code", "energy_above_hull_meV_per_atom": 7, "magnetic_order_without_4f_moments": "none"}, "run_times": {"this_property": ["Our DFT code, r²SCAN single point with band energies, 2 runs (16 atoms, 3×3×3 k-mesh): 10 s (bands at 1 k-point) and 23 s (bands at 26 k-points) on 4 vCPUs (Intel Xeon).", "Our DFT code, r²SCAN single point with band energies, 5 runs (16 atoms, 3×3×3 k-mesh): from 8 s (bands at 131 k-points) to 42 s (bands at 230 k-points) on 16 vCPUs, summing to 2.1 min.", "BoltzTraP2, band interpolation and Boltzmann transport (16 atoms, 6 bands, 401 irreducible k-points): 13 s on 4 vCPUs (AMD EPYC).", "Together these used 36 vCPU-minutes."]}}